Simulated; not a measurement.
{"material": "amorphous SiO₂/largely crystalline HfO₂ with an oxide layer of 50% Ba and 50% Nb", "family": "dipole layers between amorphous silica and largely crystalline hafnia", "design": {"dopant": "Ba", "codopant": "Nb", "share": 50}, "added_cations_1e14_per_cm2": {"Ba": 3.63, "Nb": 3.63}, "method": "Learned potentials made this structure. NEP89 quenched the two films, and PET-MAD relaxed them, and then, with every mass set to 25 u, melted the middle of the stack at 5000 K, held it at 3200 K for 4.5 ps, cooled it to 1400 K in 9 ps and then to 100 K, and relaxed it. r²SCAN at 500 eV (PAW, Γ point, dipole correction) then relaxed it for up to 12 steps, towards 0.12 eV/Å. Atoms tagged 0 stayed where the potentials put them, and those tagged 2 moved as one body. The undoped stacks' and crystalline oxides' values were calculated beforehand in the DFT code, with the same PAW files. A threshold shift is the vacuum step of a blank, which is the same stack with a layer of HfO₂, less this stack's.", "check_against_measurements": "This method missed its check: for six elements, differences between mean shifts were 0.32 V off, where 0.25 was allowed and predicting no change gives 0.44. That supports a large change's direction, and not its size. The other quantities are unchecked. No measured shift was compared for Ba. No measured shift was compared for Nb.", "limits": "There is no silicon channel, gate metal or fixed charge, and the layer was put at the interface by hand. The potentials have no explicit long-range electrostatics. PET-MAD's energies favour large dipoles more than r²SCAN's do, so it probably exaggerates differences between layers. The slab's free faces can set its gap. The melt's height is fixed by an assumed volume for each oxide, which the added thickness mostly repeats.", "note": "This is one small glass. Its step scatters from glass to glass by 0.6 to 1.2 V, depending on the layer, so only the mean of many is a prediction. A state's shares are as the DFT code divides it among the atoms, and another division would give other shares.", "zero_of_the_shifts": "The blank only adds HfO₂ to HfO₂, which should shift nothing, yet its vacuum step lies 0.26 ± 0.05 V from that of the stack with no layer, for an unknown cause. So the zero of these shifts is unsure by about that much, and those from the blank were mostly more negative than the measured ones.", "threshold_shift_of_all_cells_V": {"mean": -0.804, "standard_error": 0.074, "cells": 128, "mean_from_the_stack_with_no_layer": -0.539}, "r2SCAN": {"vacuum_step_hafnia_less_silica_eV": -1.024, "slab_gap_eV": 3.516, "highest_filled_state_shares": {"O": 0.94, "Si": 0.04, "Hf": 0.0, "Ba": 0.01, "Nb": 0.0}, "lowest_empty_state_shares": {"O": 0.31, "Si": 0.02, "Hf": 0.0, "Ba": 0.01, "Nb": 0.66}, "threshold_shift_V": -0.372, "largest_force_left_eV_per_angstrom": 0.073, "dopants": {"Ba": {"effective_coordination_number": 6.43, "oxygen_bond_angstrom": 2.759, "share_of_its_oxygens_on_Si": 0.65, "share_of_its_oxygens_on_Hf": 0.23}, "Nb": {"effective_coordination_number": 4.26, "oxygen_bond_angstrom": 1.886, "share_of_its_oxygens_on_Si": 0.42, "share_of_its_oxygens_on_Hf": 0.32}}, "Si_O_Si_bridges": 40, "oxygens_on_one_Si": 16, "O_O_bonds": 0}, "structure_from_the_learned_potentials": {"cell_angstrom": [10.5, 10.5, 30.0], "elements": "O O Si O Si O O O O O Si Si O O O O O O O Si O O Si O O O O O Si O O O O Si O Si O Si O O Si O O O Si O O O Si O Si Si Si Si Si O O O O O O O O O Si Si Si Si O Si O Si O O O Hf O O O O O O O Hf Hf O O O O O Hf Hf O O O O O O Hf Hf O O Hf O Hf O O Hf Hf O Hf Hf O O Hf O Hf O O Hf O O O O O O Hf O Hf O O Hf O O O Hf O Hf Hf O O Hf Hf O O Ba O O Nb Nb O Ba O O Nb O O O O Ba O Nb O Ba O O", "tags": "1110110010000111110001001100101010111010100110110100000000110000011111112122121211122221112122111121111112211221122212222121222211221112112221121111111111111111111111", "positions_angstrom": [[3.119, 2.146, 13.758], [10.146, 4.143, 9.371], [2.426, 0.513, 9.614], [2.556, 7.418, 8.819], [2.85, 2.365, 12.152], [0.474, 9.052, 16.233], [2.048, 0.667, 7.992], [3.734, 3.728, 6.058], [1.677, 9.616, 9.91], [0.396, 8.59, 7.774], [4.088, 7.032, 8.469], [5.14, 9.681, 6.94], [4.251, 5.845, 7.381], [0.341, 6.997, 14.648], [6.063, 6.76, 12.084], [9.334, 4.663, 11.811], [0.146, 7.617, 10.15], [4.847, 3.87, 15.211], [7.866, 5.01, 7.669], [4.957, 4.532, 6.743], [5.914, 10.472, 8.141], [8.335, 10.482, 9.304], [1.022, 4.642, 8.632], [4.654, 8.32, 7.679], [6.47, 1.4, 10.519], [6.56, 8.82, 10.276], [7.579, 8.41, 7.97], [7.849, 2.363, 8.409], [0.003, 7.493, 16.141], [9.134, 9.117, 5.898], [2.011, 1.338, 11.047], [1.551, 3.405, 7.72], [7.556, 4.237, 10.024], [1.189, 8.236, 9.122], [4.655, 0.12, 12.147], [2.126, 5.181, 11.484], [3.627, 5.712, 11.855], [7.139, 3.821, 8.489], [1.942, 3.684, 12.043], [9.204, 5.132, 5.526], [3.409, 3.006, 15.196], [6.347, 9.361, 5.864], [3.873, 10.435, 6.266], [1.994, 5.083, 9.842], [3.849, 9.277, 12.623], [7.524, 7.031, 5.783], [4.867, 8.56, 13.695], [4.297, 2.54, 11.417], [2.306, 0.413, 6.408], [4.031, 0.616, 9.657], [7.704, 5.474, 6.121], [7.001, 9.549, 8.964], [0.225, 5.644, 5.914], [2.143, 3.384, 6.178], [7.676, 8.526, 6.345], [5.615, 3.677, 7.96], [6.231, 4.824, 5.714], [2.024, 1.841, 5.675], [4.953, 6.499, 9.712], [9.01, 2.151, 10.742], [0.423, 7.21, 5.458], [0.58, 5.734, 7.508], [1.295, 9.807, 5.743], [1.266, 4.502, 5.349], [0.193, 8.676, 6.183], [4.673, 6.841, 11.279], [9.094, 3.764, 10.537], [7.9, 1.45, 9.768], [1.098, 6.04, 12.37], [7.617, 8.349, 16.503], [3.886, 8.242, 11.34], [4.94, 1.123, 10.922], [9.163, 6.865, 22.816], [9.324, 2.699, 18.96], [7.413, 9.618, 24.589], [5.666, 8.329, 24.21], [3.965, 0.244, 21.089], [2.168, 4.345, 22.626], [2.309, 0.346, 18.951], [3.917, 1.935, 24.648], [7.497, 5.48, 20.903], [0.438, 2.835, 20.838], [0.793, 6.557, 17.173], [9.17, 3.086, 24.214], [0.415, 0.501, 23.115], [5.671, 4.337, 22.629], [0.419, 1.935, 24.643], [5.531, 6.056, 19.347], [0.43, 10.454, 20.84], [5.597, 0.689, 18.957], [9.164, 8.33, 24.208], [8.918, 9.432, 20.515], [3.911, 9.619, 24.584], [7.415, 7.178, 24.636], [9.281, 5.324, 18.938], [3.815, 5.464, 21.025], [3.921, 2.937, 20.454], [9.467, 7.837, 19.464], [7.415, 5.746, 23.11], [7.529, 1.584, 18.897], [7.43, 0.371, 20.961], [1.922, 2.833, 18.773], [5.694, 9.77, 20.466], [9.064, 0.18, 18.941], [2.395, 9.607, 20.498], [3.912, 7.18, 24.636], [3.915, 4.375, 24.582], [2.177, 4.002, 20.534], [0.429, 1.447, 19.265], [0.411, 9.621, 24.58], [3.914, 5.748, 23.11], [7.544, 6.626, 19.034], [7.213, 3.039, 20.281], [7.419, 1.933, 24.651], [3.916, 0.501, 23.122], [0.417, 4.376, 24.577], [6.174, 3.863, 16.756], [5.669, 9.588, 22.631], [2.166, 6.868, 22.812], [5.67, 3.084, 24.216], [2.168, 1.616, 22.828], [4.212, 8.464, 20.009], [5.665, 6.862, 22.819], [2.259, 5.395, 19.028], [2.163, 9.591, 22.626], [9.168, 4.34, 22.626], [2.168, 3.087, 24.212], [5.668, 1.612, 22.834], [3.744, 1.884, 18.517], [5.148, 3.508, 18.4], [9.166, 1.616, 22.83], [7.417, 0.498, 23.123], [0.41, 5.439, 20.962], [1.869, 7.842, 19.744], [6.832, 7.754, 15.225], [2.164, 8.332, 24.205], [7.361, 2.327, 17.06], [5.535, 4.284, 20.438], [0.414, 5.75, 23.104], [7.42, 4.374, 24.584], [9.159, 9.591, 22.629], [9.139, 4.042, 20.501], [0.457, 6.52, 19.196], [0.416, 7.18, 24.632], [8.131, 9.878, 16.235], [0.136, 9.618, 12.238], [7.132, 5.384, 17.416], [10.088, 0.7, 14.416], [3.715, 6.764, 19.15], [6.766, 8.158, 13.372], [3.788, 7.056, 17.425], [3.104, 6.518, 14.897], [3.615, 2.018, 16.53], [7.174, 8.34, 20.459], [9.834, 5.834, 13.315], [6.878, 8.2, 17.897], [7.572, 9.649, 13.018], [2.232, 4.081, 15.373], [8.594, 7.168, 12.912], [10.475, 3.919, 16.623], [0.209, 1.358, 17.146], [9.904, 0.107, 16.051], [2.388, 9.398, 13.191], [8.195, 6.878, 10.152], [8.954, 7.401, 16.574], [9.232, 4.734, 14.559]]}, "structure_after_r2SCAN": {"cell_angstrom": [10.5, 10.5, 30.0], "elements": "O O Si O Si O O O O O Si Si O O O O O O O Si O O Si O O O O O Si O O O O Si O Si O Si O O Si O O O Si O O O Si O Si Si Si Si Si O O O O O O O O O Si Si Si Si O Si O Si O O O Hf O O O O O O O Hf Hf O O O O O Hf Hf O O O O O O Hf Hf O O Hf O Hf O O Hf Hf O Hf Hf O O Hf O Hf O O Hf O O O O O O Hf O Hf O O Hf O O O Hf O Hf Hf O O Hf Hf O O Ba O O Nb Nb O Ba O O Nb O O O O Ba O Nb O Ba O O", "tags": "1110110010000111110001001100101010111010100110110100000000110000011111112122121211122221112122111121111112211221122212222121222211221112112221121111111111111111111111", "positions_angstrom": [[3.128, 2.098, 13.695], [10.145, 4.138, 9.354], [2.425, 0.498, 9.603], [2.556, 7.418, 8.819], [2.847, 2.346, 12.103], [0.528, 9.038, 16.229], [2.048, 0.667, 7.992], [3.734, 3.728, 6.058], [1.674, 9.607, 9.908], [0.396, 8.59, 7.774], [4.088, 7.032, 8.469], [5.14, 9.681, 6.94], [4.251, 5.845, 7.381], [0.408, 7.079, 14.54], [6.121, 6.724, 12.045], [9.378, 4.665, 11.785], [0.159, 7.587, 10.14], [4.896, 3.81, 15.076], [7.866, 5.01, 7.669], [4.957, 4.532, 6.743], [5.914, 10.472, 8.141], [8.334, 10.483, 9.29], [1.022, 4.642, 8.632], [4.654, 8.32, 7.679], [6.473, 1.404, 10.499], [6.569, 8.822, 10.281], [7.579, 8.41, 7.97], [7.849, 2.363, 8.409], [0.076, 7.485, 16.062], [9.134, 9.117, 5.898], [2.008, 1.333, 11.013], [1.551, 3.405, 7.72], [7.558, 4.235, 10.024], [1.189, 8.236, 9.122], [4.689, 0.106, 12.113], [2.18, 5.161, 11.452], [3.693, 5.653, 11.821], [7.139, 3.821, 8.489], [1.95, 3.672, 12.011], [9.204, 5.132, 5.526], [3.457, 2.969, 15.103], [6.347, 9.361, 5.864], [3.873, 10.435, 6.266], [2.021, 5.075, 9.818], [3.901, 9.263, 12.61], [7.524, 7.031, 5.783], [4.955, 8.564, 13.652], [4.291, 2.531, 11.367], [2.306, 0.413, 6.408], [4.03, 0.586, 9.642], [7.704, 5.474, 6.121], [7.001, 9.549, 8.964], [0.225, 5.644, 5.914], [2.143, 3.384, 6.178], [7.676, 8.526, 6.345], [5.615, 3.677, 7.96], [6.231, 4.824, 5.714], [2.024, 1.841, 5.675], [4.982, 6.496, 9.689], [9.012, 2.15, 10.738], [0.423, 7.21, 5.458], [0.58, 5.734, 7.508], [1.295, 9.807, 5.743], [1.266, 4.502, 5.349], [0.193, 8.676, 6.183], [4.721, 6.809, 11.263], [9.1, 3.759, 10.527], [7.908, 1.447, 9.763], [1.18, 6.056, 12.329], [7.695, 8.302, 16.386], [3.913, 8.198, 11.348], [4.944, 1.115, 10.893], [9.191, 6.72, 22.683], [9.349, 2.593, 18.859], [7.442, 9.473, 24.457], [5.694, 8.184, 24.077], [3.994, 0.121, 20.96], [2.196, 4.2, 22.494], [2.342, 0.245, 18.831], [3.946, 1.79, 24.516], [7.541, 5.363, 20.773], [0.473, 2.716, 20.726], [0.868, 6.51, 17.056], [9.198, 2.941, 24.082], [0.443, 0.356, 22.983], [5.7, 4.192, 22.497], [0.447, 1.79, 24.51], [5.577, 5.973, 19.266], [0.459, 10.336, 20.715], [5.623, 0.601, 18.829], [9.192, 8.185, 24.076], [8.953, 9.331, 20.379], [3.939, 9.474, 24.451], [7.443, 7.032, 24.504], [9.322, 5.222, 18.795], [3.835, 5.346, 20.881], [3.96, 2.823, 20.327], [9.508, 7.732, 19.356], [7.443, 5.601, 22.977], [7.568, 1.483, 18.768], [7.462, 0.257, 20.821], [1.964, 2.729, 18.666], [5.721, 9.662, 20.323], [9.102, 0.071, 18.797], [2.428, 9.493, 20.359], [3.941, 7.034, 24.503], [3.944, 4.23, 24.449], [2.205, 3.887, 20.404], [0.469, 1.349, 19.158], [0.439, 9.476, 24.448], [3.942, 5.603, 22.977], [7.579, 6.538, 18.895], [7.238, 2.932, 20.157], [7.448, 1.788, 24.518], [3.944, 0.356, 22.989], [0.445, 4.231, 24.445], [6.202, 3.77, 16.633], [5.697, 9.443, 22.499], [2.194, 6.723, 22.679], [5.698, 2.938, 24.084], [2.196, 1.47, 22.695], [4.236, 8.391, 19.798], [5.693, 6.717, 22.687], [2.273, 5.278, 18.896], [2.191, 9.446, 22.493], [9.196, 4.195, 22.494], [2.196, 2.942, 24.079], [5.697, 1.467, 22.702], [3.79, 1.783, 18.409], [5.177, 3.435, 18.281], [9.194, 1.471, 22.698], [7.445, 0.353, 22.99], [0.439, 5.321, 20.831], [1.911, 7.708, 19.658], [6.939, 7.705, 15.092], [2.192, 8.187, 24.073], [7.393, 2.24, 16.944], [5.577, 4.171, 20.3], [0.443, 5.605, 22.972], [7.448, 4.229, 24.452], [9.188, 9.446, 22.497], [9.166, 3.944, 20.367], [0.489, 6.419, 19.074], [0.444, 7.035, 24.499], [8.19, 9.83, 16.118], [0.163, 9.5, 12.257], [7.137, 5.299, 17.29], [10.193, 0.643, 14.328], [3.745, 6.64, 19.04], [6.845, 8.182, 13.27], [3.843, 6.893, 17.312], [3.173, 6.504, 14.788], [3.657, 1.974, 16.423], [7.204, 8.241, 20.316], [9.91, 5.862, 13.252], [6.922, 8.118, 17.76], [7.683, 9.66, 12.925], [2.302, 4.068, 15.284], [8.667, 7.187, 12.813], [10.586, 3.861, 16.543], [0.266, 1.334, 17.052], [9.96, 0.084, 15.966], [2.453, 9.381, 13.2], [8.215, 6.861, 10.109], [9.026, 7.351, 16.485], [9.351, 4.773, 14.518]]}, "run_times": ["melt and quench of 2 cells with the learned potential PET-MAD, 64 runs (166 atoms): 2,887 to 5,037 s each on 4 vCPUs (AMD EPYC, Intel Xeon).", "r²SCAN relaxation, 128 runs (166 atoms): 111 to 1,310 s each on 16 vCPUs (AMD EPYC, Intel Xeon).", "HSE06 single point, 4 runs (166 atoms): 377 to 458 s each on 16 vCPUs (AMD EPYC)."]}